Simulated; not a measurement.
{"formula": "KTlCuBr6", "space_group": "P1", "property": "refractive index and optical absorption", "method": {"name": "r²SCAN+rVV10 by independent particles, moved to HSE06's gap, without excitons, local fields, phonons or spin–orbit coupling", "program": "dft", "known_error": "We have no test on magnets, and in our tests on 54 other crystals with direct gaps over 1.2 eV, it missed the refractive index measured below the gap by 3% on average."}, "notes": ["The onsets share the error of HSE06's gap. In our tests on 44 magnetic insulators of 3d metals, HSE06 missed the measured gap, mostly an edge of absorption, by 0.7 eV on average, and was usually too wide.", "The remaining notes are on the crystal's structure and ground state.", "r²SCAN binds monovalent Cu in halides too weakly against divalent Cu and the metal, by 0.3 to 0.5 eV for each Cu atom in our tests against measurement. So it makes the real CuCl, CuBr and CuI unstable, and halides with less Cu too stable.", "Without a U, the gap in r²SCAN+rVV10 of a compound with moments on an open d shell can be several times too narrow.", "r²SCAN+rVV10 can choose the wrong magnetic order, or give one to a crystal that really has none."], "caution": "Some of these results are doubtful; see the notes after them.", "values": {"refractive_index_at_long_wavelengths": 2.0, "electronic_permittivity": 3.99, "refractive_index_at_589_nm": 2.16, "refractive_index_at_589_nm_by_polarisation": {"at 40° from c": 1.96, "at 50° from c": 2.19, "at 33° from b": 2.31}, "birefringence_at_long_wavelengths": 0.217, "birefringence_at_589_nm": 0.352, "abbe_number": null, "onset_of_direct_absorption_at_1_per_μm_eV": 2.31, "onset_above_band_gap_eV": 0.14, "onset_of_direct_absorption_at_10_per_μm_eV": 3.26, "direct_absorption_at_589_nm_per_μm": 0, "efficiency_of_an_ideal_solar_cell_0.5_μm_thick_by_direct_absorption_percent": 13.7}, "structure": {"cell": {"a": 6.738, "b": 6.744, "c": 6.952, "alpha": 93.92, "beta": 94.15, "gamma": 113.25}, "sites": [["K", "1a", 0, 0, 0], ["Tl", "1a", 0.656, 0.3396, 0.4992], ["Cu", "1a", 0.3017, 0.6868, 0.5064], ["Br", "1a", 0.338, 0.4189, 0.2743], ["Br", "1a", 0.3422, 0.0212, 0.6952], ["Br", "1a", 0.5794, 0.6544, 0.7311], ["Br", "1a", 0.6018, 0.0129, 0.2394], ["Br", "1a", 0.9758, 0.6615, 0.3107], ["Br", "1a", 0.989, 0.397, 0.7573]], "relaxed_in": "r²SCAN+rVV10", "starting_structure": "a calculated one from the Alexandria database"}, "ground_state": {"method": "r²SCAN+rVV10", "program": "dft", "energy_above_hull_meV_per_atom": 44, "magnetic_order": "antiferromagnetic", "kind_of_order_is_decided_in_this_method": false}, "notes_on_the_results": {"notes": ["Every transition is moved up by 1.27 eV, which makes the least direct gap 2.31 eV, as in HSE06. The band gap in HSE06 is 2.17 eV, and without phonons nothing is absorbed between the two.", "The transition across r²SCAN+rVV10's least direct gap is weak: its Kane energy 2|p|²/m is 0.01 eV, as a mean over polarisations. The first transition at that point whose mean Kane energy is 1 eV or more lies 2.51 eV higher.", "Up to 9 eV, the mean ε₂, smoothed by 0.1 eV, has peaks of 3.4 at 4.0 eV, 3.9 at 4.9 eV, 2.2 at 6.3 eV and 4.8 at 8.5 eV.", "The mean index rises by 0.0559 from 656 to 486 nm, for an Abbe number of 20.8, which doesn't count, since the crystal absorbs at or near those wavelengths.", "Sunlight (AM1.5G) offers 11.2 mA/cm² above the band gap of 2.17 eV, of which a film 500 nm thick on a mirror, with no reflection at its front, absorbs 8.0 by direct transitions. With only the radiative loss of a perfect absorber with that gap, a film's efficiency would be 13.7%. That is as uncertain as the absorption near the edge.", "The shift exceeds the gap that it corrects, so the strength of the absorption near the edge is uncertain. Where that absorption is strong, the index is uncertain too, even at long wavelengths. In a magnet one shift for all transitions is crude, and those within an ion's own shell, which colour many such crystals, are missing. If p, d or f levels of Tl form a band edge, spin–orbit coupling mixes them, which can brighten a weak or forbidden transition, though not one that parity forbids.", "The remaining notes are on the crystal's structure and ground state.", "The magnetic order is undecided, since the lowest states are too close to rank with confidence.", "The gap depends on the order: in r²SCAN+rVV10 and on the same k-points, another state, with a net moment of 1.0 μB per formula unit, has a gap that is 0.14 eV narrower."]}, "run_times": {"this_property": ["HSE06 single point with band energies (18 atoms, 12 k-points, bands at 6 k-points, spin-polarised): 86 s on 16 vCPUs (Intel Xeon).", "r²SCAN+rVV10 single point with independent-particle optics (18 atoms, 84 k-points, 183 bands, k·p interpolation between the k-points, spin-polarised): 4.8 min on 16 vCPUs (Intel Xeon).", "r²SCAN+rVV10 single point with independent-particle optics (18 atoms, 84 k-points, 1 k-point for the optics, 30 empty bands, spin-polarised): 3.0 min on 16 vCPUs (Intel Xeon).", "Together these used 2.4 vCPU-hours."]}}